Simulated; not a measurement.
{"formula": "VAu3", "space_group": "P4/mmm", "property": "optical response and colour of a metal", "method": {"name": "r²SCAN", "program": "dft", "known_error": "In our tests on 21 metals, its reflectance near 633 nm missed the measured one by 4 percentage points in the median, but by 19 to 28 in copper, TiN and AuAl₂, and in an earlier test by 38 in VN."}, "notes": ["The spectrum is that of independent particles, without local fields or spin–orbit coupling. The free electrons' damping isn't calculated, but taken as 0.1 eV. The transitions between bands are smeared by 0.1 eV, and their lifetimes, which would smooth peaks and dips, are left out.", "A reflectance is a flat surface's at normal incidence, and the colour is that of its mirror reflection in daylight. They and ε are means over polarisations. The film is free-standing and has that mean ε, and the sunlight is AM1.5G. The sphere is far smaller than the wavelength, and a value for a range is a mean over photon energy.", "r²SCAN puts the filled d bands of Au too high, so any transitions from them begin too low, in a true metal by some tenths of an eV. These are the figures of the magnetic order that is given, and can change much with that order. The plasma energy and colour can be far off if the moments are false.", "The lowest plasmon is taken as the first energy at which ε₁ rises through zero with an ε₂ under 2, or under 5 if that zero is sharp. The strongest peak of energy loss can lie far higher. Over 8 eV ε₁ often grazes zero, so the plasmon can be many eV wide, and another zero could have counted. Its energy hasn't been tested against measurement.", "The remaining notes are on the crystal's structure and ground state.", "r²SCAN can give a metal moments that are too large, or that the real one lacks, and can choose the wrong order."], "values": {"unscreened_plasma_energy_of_free_electrons_eV": 4.76, "least_unscreened_plasma_energy_over_polarisations_eV": 4.05, "polarisation_of_plasmon_and_onset": "across c", "lowest_plasmon_eV": 10.88, "interband_onset_eV": null, "reflectance_percent": {"450 nm": 57, "550 nm": 58, "633 nm": 60, "650 nm": 60}, "permittivity_at_633_nm": {"ε1": -4.2, "ε2": 25}, "interband_ε2": {"0.5 eV": 67, "0.75 eV": 38, "1 eV": 33, "1.25 eV": 34, "1.5 eV": 28, "2 eV": 24, "3 eV": 13, "5 eV": 6.1}, "plasmonic_quality_−ε1/ε2_at_633_nm": 0.17, "colour_CIELAB": {"L*": 81, "a*": 0, "b*": 2, "C*": 2}, "sunlight_absorbed_by_an_opaque_piece_percent": 38, "daylight_through_a_10_nm_film_percent": 20, "width_of_hyperbolic_range_eV": 0.0, "absorption_of_a_small_sphere_in_water_um2_per_um3": {"400 to 700 nm": 15, "700 to 1350 nm": 4.6}, "mean_interband_ε2_from_800_to_2500_nm": 37}, "structure": {"cell": {"a": 2.905, "c": 7.985}, "sites": [["V", "1a", 0, 0, 0], ["Au", "1b", 0, 0, 0.5], ["Au", "2h", 0.5, 0.5, 0.2337]], "relaxed_in": "r²SCAN", "starting_structure": "a calculated one from the Alexandria database"}, "ground_state": {"method": "r²SCAN", "program": "dft", "energy_above_hull_meV_per_atom": 0, "magnetic_order": "antiferromagnetic"}, "notes_on_the_results": {"notes": ["The free electrons' plasma energy is 4.76 eV (5.1 across c and 4.1 along c). The plasmon is given for light polarised across c, where the crystal conducts best. With the transitions between bands, the lowest plasmon lies at 10.88 eV, where that polarisation's ε₁ rises through zero and ε₂, with the free electrons' part, is 2.0.", "For light polarised across c, the ε₂ of the transitions between bands is already over 1 at 0.3 eV, the lowest energy that is looked at, so no onset is given. A clear window, in which it stays under 1 just above the plasmon, is looked for only where the plasmon lies under 5 eV.", "At 633 nm, depending on the polarisation, it reflects 58% across c and 65% along c, a contrast of 7 points.", "The absorption of a small sphere of it in water has no strong, clear peak between 0.5 and 5 eV, but rises to 88 μm² per μm³ by 5 eV. The sphere's plasmon needs ε₁ near −3.5 and a small ε₂.", "From 0.87 eV to 1.89 eV, ε₁ is negative for one polarisation and positive for another. But to count as hyperbolic it has to be larger in size than ε₂ in both, and no such range is 0.05 eV wide. Within that stretch it comes nearest at 1.56 eV, where ε is −9.3 + 26i across c and 8.0 + 29i along c."]}, "run_times": {"this_property": ["r²SCAN single point with independent-particle optics (8 atoms, 648 k-points, 324-point k-mesh for the optics, 125 bands, k·p interpolation between the k-points, spin-polarised): 3.0 min on 4 vCPUs (AMD EPYC)."]}}